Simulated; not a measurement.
{"formula": "BaMnGe2S6", "space_group": "C2/c", "property": "Bader charges", "method": {"name": "r²SCAN, with Bader's analysis of the density", "program": "our DFT code", "known_error": "In our tests on over 100 crystals, our DFT code's and VASP's mean charges of an element differed by 0.01 e in the median, and by about 0.3 e at most, in perchlorates, where our DFT code's match a calculation with all the electrons."}, "notes": ["Sites are numbered by element in the order of the structure's list, and are given only where an element's atoms differ by 0.05 e or more.", "A Bader charge is not an oxidation state: in a salt it's usually smaller, and in an alloy it also counts how the atoms share the space.", "Our own script averages the atoms' charges, and gives any maximum of the density on a bond between two like atoms of a non-metal or metalloid to those atoms.", "The remaining notes are on the crystal's structure and ground state.", "r²SCAN can choose the wrong magnetic order, or give one to a crystal that really has none."], "caution": "The crystal's structure or ground state is in some doubt; see the notes after the results.", "values": {"mean_charges_e": {"Ba": 1.54, "Mn": 1.3, "Ge": 1.42, "S": -0.95}, "charges_of_unlike_sites_e": {"S1": -0.96, "S2": -0.89, "S3": -0.98}, "mean_basin_volumes_Å3": {"Ba": 26.2, "Mn": 12.4, "Ge": 13.2, "S": 28.6}}, "structure": {"cell": {"a": 12.647, "b": 11.496, "c": 6.842, "beta": 108.01}, "sites": [["Ba", "4e", 0, 0.1956, 0.25], ["Mn", "4e", 0, 0.608, 0.25], ["Ge", "8f", 0.2174, 0.0929, 0.7749], ["S", "8f", 0.1026, 0.4297, 0.129], ["S", "8f", 0.1311, 0.0285, 0.0011], ["S", "8f", 0.1573, 0.2688, 0.6886]], "relaxed_in": "r²SCAN", "starting_structure": "a calculated one from the Alexandria database"}, "ground_state": {"method": "r²SCAN", "program": "our DFT code", "energy_above_hull_meV_per_atom": 48, "magnetic_order": "antiferromagnetic"}, "notes_on_the_results": {"notes": ["The remaining notes are on the crystal's structure and ground state.", "Without a U, the gap in r²SCAN of a compound with moments on an open d shell can be several times too narrow."]}, "run_times": {"this_property": ["Our DFT code, r²SCAN single point with Bader charges (40 atoms, 48 k-points, spin-polarised): 76 s on 16 vCPUs (AMD EPYC)."]}}